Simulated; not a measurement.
{"formula": "Ca2LaRu", "space_group": "Cmcm", "property": "relaxed structure and formation energy", "method": {"name": "r²SCAN+rVV10", "program": "dft", "known_error": "On layered crystals in our tests, it missed measured formation enthalpies by 0.08 eV per atom and volumes by 1.9% on average. Its competing phases and elements may have used any of our builds. Put on one zero, their energies agreed within 0.13 meV per atom in nine of ten, but about one magnetic run in fifty ended in another state."}, "notes": ["A learned potential took the relaxation's first steps, and DFT finished it. No distortion of lower symmetry was looked for, except any that an order of spins or orbitals brings, so the crystal may be unstable against one.", "The hull is built from a list of measured and predicted phases of these elements, in the same method. Most of those were relaxed by a learned potential and then loosely by DFT, which in a few left the potential's cell as it was.", "In our tests the cohesive energies of 22 transition metals missed by 0.4 eV per atom on average, and a compound carries its elements' errors in proportion.", "The states at the Fermi level are averaged over about 0.1 eV.", "The formation energy is relative to fcc Ca, double hcp La and hcp Ru."], "structure": {"cell": {"a": 3.918, "b": 12.928, "c": 9.835}, "sites": [["Ca", "8f", 0, 0.1487, 0.0736], ["La", "4c", 0, 0.4041, 0.25], ["Ru", "4c", 0, 0.7791, 0.25]], "relaxed_in": "r²SCAN+rVV10", "before_relaxation": {"source": "a calculated one from the Open Quantum Materials Database", "space_group": "Cmcm", "cell": {"a": 3.946, "b": 12.899, "c": 9.847}, "sites": [["Ca", "8f", 0, 0.1494, 0.0722], ["La", "4c", 0, 0.4088, 0.25], ["Ru", "4c", 0, 0.7766, 0.25]]}}, "values": {"formation_energy_eV_per_atom": -0.092, "energy_above_hull_meV_per_atom": 29, "cohesive_energy_eV_per_atom": 3.93, "band_gap_eV": 0.0, "states_at_fermi_level_per_eV_per_atom": 0.68, "unenhanced_sommerfeld_coefficient_mJ_per_K2_per_mol_of_atoms": 1.6, "density_g_per_cm3": 4.27, "volume_Å3_per_atom": 31.13, "magnetic_order": "none", "dimensions_of_bonding": 2, "is_polar": false, "nearest_neighbours_Å": {"La–Ru": 2.54, "Ca–Ru": 3.11}, "neighbours": {"Ca": "3 Ru (2 at 3.11 and 1 at 3.32 Å), 5 Ca (1 at 3.47, 2 at 3.58 and 2 at 3.92 Å) and 3 La (1 at 3.73 and 2 at 3.80 Å)", "La": "2 Ru at 2.54 Å (101° apart), 6 Ca (2 at 3.73 and 4 at 3.80 Å) and 2 La at 3.92 Å", "Ru": "2 La at 2.54 Å (101° apart) and 6 Ca (4 at 3.11 and 2 at 3.32 Å)"}, "shortest_distances_of_other_pairs_Å": {"Ru–Ru": 3.92}, "lowest_mixture_of_other_formulas": [{"formula": "Ca", "share_of_atoms": 0.5}, {"formula": "La2Ru", "space_group": "Pnma", "share_of_atoms": 0.375, "formation_energy_eV_per_atom": -0.296, "structure_is_from": "OQMD"}, {"formula": "Ru", "share_of_atoms": 0.125}], "energy_above_that_mixture_meV_per_atom": 19}, "notes_on_the_results": {"notes": ["The strongest bonds, judged by their lengths, form layers, and the shortest contact between those is Ca–La at 4.10 Å.", "The crystal lies 29 meV per atom above another structure of this formula, one from Alexandria in space group Pnma. That structure has a formation energy of −0.121 eV per atom and 30.7 Å³ per atom, and is listed with 16 atoms in its primitive cell. On its own mesh of k-points, that structure's gap is zero in r²SCAN+rVV10.", "No lower state came from starting with parallel spins."]}, "run_times": {"relaxation_and_ground_state": ["The learned potential PET-MAD, first guess at the structure, which DFT may not use (8 atoms): 15 s on 4 vCPUs (AMD EPYC).", "r²SCAN+rVV10 single point, 4 runs (8 atoms): from 12 s (144 k-points, light settings) to 27 s (144 k-points, spin-polarised, light settings) on 4 vCPUs (AMD EPYC), summing to 89 s.", "r²SCAN+rVV10 single point (8 atoms, 432 k-points): 10 s on 16 vCPUs (AMD EPYC).", "r²SCAN+rVV10 relaxation (8 atoms, 160 k-points, 4 steps): 12 s on 16 vCPUs (AMD EPYC).", "r²SCAN+rVV10 single point with band energies (8 atoms, 180 k-points, bands at 168 k-points): 12 s on 16 vCPUs (AMD EPYC).", "Together these used 16 vCPU-minutes."]}}